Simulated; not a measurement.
{"formula": "CaBi2O4", "space_group": "C2/c", "property": "point defect", "of": {"defect": "O vacancy", "site": ["O", "8f", 0.1019, 0.062, 0.2844]}, "method": {"name": "r²SCAN supercell at one k-point, searched from several starting structures in PBEsol, corrected for its size, and set against HSE06's band edges", "program": "VASP 6.6.1, with our DFT code for the band edges and the permittivity, and pydefect 0.10.1 for the correction", "known_error": "Seven anion vacancies' levels were 0.6 eV from measured ones on average; formation energies were 0.5 eV off for Schottky and Frenkel pairs, nearly all in halides, and a like calculation of neutral oxygen vacancies was 0.8 eV off."}, "notes": ["The remaining notes are on the crystal's structure and ground state.", "With spin–orbit coupling a gap in r²SCAN is usually too narrow, so it needn't be nearer the real one than the gap without."], "caution": "Some of these results are doubtful; see the notes after them.", "structure": {"cell": {"a": 16.814, "b": 11.64, "c": 12.342, "beta": 125.02}, "sites": [["Ca", "8f", 0.0469, 0.1007, 0.4188], ["Ca", "8f", 0.2066, 0.2129, 0.3365], ["Bi", "8f", 0.0624, 0.4065, 0.4395], ["Bi", "8f", 0.0844, 0.26, 0.9888], ["Bi", "8f", 0.1472, 0.0976, 0.7683], ["Bi", "8f", 0.1911, 0.4618, 0.7844], ["O", "8f", 0.004, 0.1069, 0.9242], ["O", "8f", 0.0597, 0.3657, 0.6054], ["O", "8f", 0.0644, 0.2834, 0.1392], ["O", "8f", 0.1019, 0.062, 0.2844], ["O", "8f", 0.1452, 0.2722, 0.4532], ["O", "8f", 0.1873, 0.0826, 0.6356], ["O", "8f", 0.2002, 0.4899, 0.6216], ["O", "8f", 0.2239, 0.1844, 0.1595]], "relaxed_in": "r²SCAN", "starting_structure": "a calculated one from the Materials Project"}, "values": {"host_band_gap_eV": 3.67, "stable_charges": [2, 1, 0], "further_charges_may_be_stable": true, "transition_levels": [{"charges": "+2/+1", "above_valence_band_eV": 2.36, "below_conduction_band_eV": 1.31}, {"charges": "+1/0", "above_valence_band_eV": 2.45, "below_conduction_band_eV": 1.22}], "formation_energy_with_fermi_level_at_valence_band_top_eV": {"+2": -3.05, "+1": -0.69, "0": 1.76}, "formation_energy_with_fermi_level_in_mid_gap_eV": 0.62, "growth_for_these_energies": {"favours_the_defect": "most", "chemical_potentials_from_elements_at_0_K_eV": {"O": -2.23}, "in_equilibrium_with": ["elemental Bi", "solid CaO from the Materials Project"]}, "opposite_growth": {"chemical_potentials_from_elements_at_0_K_eV": {"O": -1.1}, "in_equilibrium_with": ["O₂ gas at 1000 K and 1 bar"], "adds_to_formation_energy_eV": 1.13}, "unpaired_electrons": {"+2": 0, "+1": 1, "0": 0}, "capture_of_a_carrier": {"charge_before": 1, "captures": "hole", "zero_phonon_line_eV": 2.36, "relaxation_energy_eV": 1.53, "mean_phonon_energy_meV": 31, "huang_rhys_factor": 49.3, "classical_barrier_to_nonradiative_capture_eV": 0.11, "emission_peak_if_radiative_eV": 0.83, "emission_width_at_300_K_eV": 0.7}}, "ground_state": {"method": "r²SCAN", "program": "our DFT code", "energy_above_hull_meV_per_atom": 0, "magnetic_order": "none"}, "notes_on_the_results": {"notes": ["Charges from +2 to 0 were calculated, in a supercell of 56 atoms whose images lie 10.2 Å apart. There, at one mean-value k-point, away from Γ, VASP relaxed eight defect structures with PBEsol, and then, with r²SCAN, the best at each charge that the defect held. A relaxation stops, often at its first step in the second functional, once it is predicted to gain under 4 meV more in the first or 8 meV in the second, and that gain is counted. One that runs out of steps may have up to 50 meV left. The size correction (after Kumagai and Oba) uses a static permittivity of 8 to 23 by axis. Of three sites it is on the one that is lowest at a charge of +2, by 0.18 and 0.21 eV in PBEsol. Its other charges were started only there, and on another site its levels may differ. Of the eight sites that O has, only three were calculated.", "Aligned by the mean electrostatic potential, HSE06's valence-band top lies 0.49 eV below r²SCAN's, and its conduction-band bottom 0.18 eV above r²SCAN's, whose gap is 2.99 eV with the supercell's settings. These values leave out spin–orbit coupling, which narrows the ground state's gap by 0.12 eV. Unless it is said below, a deep level stays put while those edges move, so its depth changes by that edge's shift.", "At a charge of +2, its nearest Bi (at first 2.06 Å away) moves about 0.4 Å outwards, and its 3 nearest Ca (at first 2.30 to 2.36 Å away) move about 0.25 Å outwards. At a charge of +1, with one unpaired electron and 69% of the atoms' spin on one Bi, its nearest Bi (at first 2.06 Å away) moves about 0.1 Å inwards, and its 3 nearest Ca (at first 2.30 to 2.36 Å away) move about 0.25 Å outwards. At a charge of 0, its nearest Bi (at first 2.06 Å away) moves about 0.35 Å inwards, and its 3 nearest Ca (at first 2.30 to 2.36 Å away) move about 0.2 Å outwards.", "At a charge of +1 the defect can capture a hole from the valence-band top, which frees 2.36 eV. The atoms then move, by 9.0 amu^½ Å in mass-weighted distance, and give 1.53 eV to phonons, so the emission peaks at 0.83 eV. Of that relaxation, 0.31 eV is the correction for the cell's size, mostly for the ions' polarisation beyond it. The motion and its forces are only those within the cell. By the forces that set off that motion, the phonons' mean energy is 31 meV, and so the Huang–Rhys factor is 49. That makes the band 0.51 eV wide at half its height in the cold, and 0.70 eV at 300 K. The two states' parabolas cross 0.11 eV up, which is the classical barrier to capture without light. Any error in HSE06's gap passes into these energies. Stiff modes rule the phonons' mean energy, so the Huang–Rhys factor is a lower bound. The hole is taken from its band's edge, though by this method it first traps itself in this crystal, by 0.61 eV, which would lower the zero-phonon line by as much. In our tests in GaN, this method's emission peaks were 0.15 to 0.9 eV too low.", "No run was made at a negative charge, since the search stops where PBEsol shows no level of the defect's own for more electrons, so such a state isn't ruled out.", "O₂ is taken as no richer than at 1000 K and 1 bar, and all else is at 0 K. With the Fermi level less than 1.53 eV above the valence-band top its energy is below zero, so it would form until it had pushed the Fermi level back.", "The charge +1 is stable by only 0.04 eV, which is within this method's error, so it may not be stable at all. In such a compound of Bi, HSE06's gap may be too wide as well as too narrow, and the levels' depths err with it. The edges' error also passes into the formation energies of charged states, and of those with a shallow or localised carrier.", "The remaining notes are on the crystal's structure and ground state.", "Learned potentials relaxed some other structures of this formula and put them higher, and DFT didn't calculate them, so one may still be lower.", "The ground state's band edges weren't searched for again with spin–orbit coupling, so its gap with that may be too wide.", "Without spin–orbit coupling, a wide gap in r²SCAN of an oxide of Bi is typically within about 10% of the measured edge of absorption."]}, "run_times": {"this_property": ["Our DFT code, r²SCAN single point (56 atoms, 12 k-points): 10 s on 16 vCPUs (AMD EPYC).", "Our DFT code, HSE06 single point with band energies (56 atoms, 9 k-points, bands at 1 k-point): 4.9 min on 32 vCPUs (AMD EPYC).", "Our DFT code, r²SCAN single point with band energies (56 atoms, 3×3×3 k-mesh, bands at 4 k-points): 23 s on 16 vCPUs (AMD EPYC).", "Our DFT code, r²SCAN DFPT Γ-point phonons, permittivity and Born charges with their ground state (56 atoms, 12 k-points, further k-points of its own for the field's response): 6.2 min on 16 vCPUs (AMD EPYC).", "pydefect, finite-size charge corrections, 10 runs: 2 to 3 s each on 4 vCPUs (AMD EPYC), summing to 21 s.", "Its runs, timed or not, include those on the perfect crystal, and any on an element, but not those behind its hull of competing phases."]}}